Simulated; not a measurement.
{"film": "Mo2N", "face": "β-Mo₂N(001)", "precursor": "MoF6", "co_reactants": ["N2H4"], "about": "A calculated cycle of thermal atomic layer deposition (ALD), in growth on one face of the film itself, so it says nothing of nucleation on another material. Its values are calculated, and use a measurement only where they say so. The precursor and the process may never have been tried, and volatility wasn't calculated. * marks an adsorbed species, (g) a gas and (s) a solid. Formulas show which atoms are joined, and no multiple bonds.", "caveat": "In rev-vdW-DF2's tests of this slab with Cl, CO and an adatom, a finer k-mesh than the energies' moved an energy of adsorption by up to 0.03 eV (1.3%), a wider cell (where the site was the same) by 0.01 eV (0.4%), and more held layers by 0.01 eV (0.6%), where the percentages are of those energies' mean size. In rev-vdW-DF2 3.5% of the bulk crystal's phonon modes are imaginary, down to 125i cm⁻¹, so it may distort, though this slab didn't. By that functional's static energies this ending would take up more N wherever the film is stable, so a lone fragment here binds to a face that would probably be partly covered. Vibrations are taken on a rigid slab, so by the reduced mass the stretch of a bond to one of its N, other than H's, can be a quarter or more too low. The film is taken to be this form of the crystal, though it may grow in another, or be amorphous.", "series": ["Thermal ALD on β-Mo₂N(001) with N2H4, in which the metal's precursor changes", "Thermal ALD on β-Mo₂N(001) from MoF6, in which the co-reactant changes", "Thermal ALD from MoF6 and N2H4, in which the film or its face changes"], "conditions": "MoF6 at 10 Pa for 2 s, then N2H4 at 100 Pa for 10 s, each followed by 5 s in vacuum.", "method": {"slab": "The slab was cut from the crystal at rev-vdW-DF2's lattice (a = 4.244, c = 7.987 Å), and is 10.3 Å thick, with its lowest 67% of atoms held and Mo and N outermost. In rev-vdW-DF2 it had the lowest surface energy of 12 endings with the film's own formula, of 8 low-index faces that aren't polar, each in its smallest cell.", "dft": "Plane-wave PAW DFT in our DFT code. Each adsorbed fragment and each step was calculated alone on a slab about 11 to 14 Å wide. Learned potentials proposed poses and paths, and rev-vdW-DF2 gave the structures and the adsorbates' harmonic vibrations. r²SCAN+rVV10, optB88-vdW and RPBE are single points on those. optB88-vdW is close kin to rev-vdW-DF2, so their agreement shows little. RPBE has no dispersion, and can leave a molecule unbound on those structures, which acts as a false barrier to its landing, so its kinetics means little for bulky precursors.", "network": "The steps were listed by rule: the loss of each ligand, the scissions of small fragments, chosen transfers of H and of ligands, and the ways to volatile products. A step outside that list may be faster. A metal complex or silane that any of our cycles doses is taken only in the pose in which it lands, even where a step makes it on the face. Some have a form that is lower by 0.2 to about 2 eV, so such a step can be far too slow. On a nitride the metal can also take one NH3, or a fragment of it, which may have fewer H as ligands leave. It keeps that while its other ligands leave in one assumed order. The metal and its N then join a nitride as at a kink, bare or with one adsorbed O, or in the further run with one halogen, and nitrides can grow in every run. No N bridges two adsorbed metal atoms, and the slab's own N can be bonded to, but leaves only by way of the solid. An amine or a hydrazine gives the metal N only by breaking on the face. For crowding, species with only N, H and the metal count as a co-reactant's, whichever reactant brought their N.", "rates": "Harmonic transition-state theory, on the adsorbates' own modes less a saddle's lowest, with those under 50 cm⁻¹ raised to that, and ideal gases with their full entropy. There's no tunnelling, and equivalent paths count once. Diffusion and a molecule's landing in its adsorbed state are assumed to have no barrier. An atom joins or leaves a solid, with no barrier, as a bare adatom. On a flat face a lone one usually lies well above the solid, so the last ligand may leave more easily at a real step or island. A metal atom can also do so with one of the face's O, as at a kink, and in a further run with one halogen. Either can give etching, which may or may not be real. Where DFT's layers of a compound film's own elements, or of Al or Zn, gather into islands, atoms also pass straight between those and the solids, which can speed etching as well as growth, though a step's values are a lone adatom's. Other atoms first have to leave theirs.", "simulation": "Our own mean-field rate equations, with 15 sites a nm² and nothing fitted to measurements, ran from the clean face for up to 100 cycles. Residues can go on building up for thousands, so even a growth that isn't marked as still changing may later fall, or stop. By-products never return, one with a metal, Si or B but no C or H leaves no faster than its vapour pressure in that functional allows (where it isn't also a reactant, and the calculated solids and 100 Pa of O2 can make it up; RPBE's is often many powers of ten above the others', and can give false etching), and the face keeps its structure. In a cycle, residues stay on top and block the face, and a solid that their chemical potentials favour is only noted. The precursor was also run by itself, on the steps that all its cycles on this face share, and once more with its metal's carbides, nitrides, oxides and phosphides free to grow and one atomic layer of the film within reach. Any carbon of its own can also become graphite, with no barrier, in a third such run, and in no other. In those three its own O, and its N except on a nitride, are crowded as its other fragments are. No other solid has a surface of its own, so the model can miss the growth of an oxide that ends a real window. The cycles ended sooner only where they repeated exactly, or were very slow to integrate. Any others are marked as still changing if their deposit varied by over 5% plus 0.005 atoms a nm² in the last 30, unless they swing. A swing's mean can depend on the time steps. The metal and each calculated compound of the film's two elements can grow, with no barrier to nucleation or to mixing, though a bare metal atom reaches a compound only through its pure solid, and one atomic layer of the earlier film can react in each cycle, or in the whole of a reactant's run by itself. Many windows rest on that depth. Bare foreign adatoms that are under 1e-20 a site name no solid, unless the face also holds islands of them, or bare carbon chains.", "crowding": "A fragment's binding weakens as in DFT's layers of it, or of one with the same two or more atoms other than H, and steeply beyond the densest, which a small cell can make too sharp for a large ligand. Any other, and NH3, is raised by the layer's spreading pressure times its van der Waals footprint, and if it's volatile by at most its binding. Any attraction in DFT's layers is left out, unless single atoms gather into islands. A gas with a calculated vapour pressure counts as volatile above 1e-4 Pa, a sharp switch that can itself start or stop the growth. Only this cycle's own layers lend their curves, so another cycle on this face may crowd the same fragment differently. A molecule that may lie on top of the layer takes almost no room, so one that evaporates slowly can pile up past a layer. A metal complex's saddle is raised as its reactants are, and any other by the mean of its two sides. There are no hydrogen bonds between unlike species, so NH3 and H2O are hindered too much. In 5678 of our rev-vdW-DF2 calculations of a fragment or a saddle in a layer of another, made after this rule was chosen, the mean rise was 0.52 eV, and 0.80 eV by this rule, whose mean error was 0.50 eV (77% of the rises' mean size). 40% of those layers were of O, CO, Cl or F, and 75% on pure metals. A full layer can jam, since a step's products need their whole size in it, which can give a false lack of growth. Growth can be very sensitive to those sizes: making one residue 7% smaller cut one cycle's a hundredfold, and giving fragments that differ only in H their own sizes, in place of one, moved some onsets by over 200 K, in several functionals alike. The model also assumes that H crowds only H, that bare metal atoms crowd only each other, that a co-reactant's own O, N, halogen, Si, B, Al or Zn species crowd only each other (but for O beside a halide or oxide precursor), and that all the rest crowd each other. In DFT's layers those groups do crowd each other. The assumption stands in for a real layer's defects and for reactions on top of it, so the groups' amounts can add up to more than a real face holds. One further run has a single group."}, "checks_against_measurements": ["This model missed our pass mark against published processes (70% of each outcome right, and temperatures within 50 K, better than guessing their median and 75% in order). So did an earlier version, whose cases guided its changes. It ran at its own doses, on flat faces, and is fitted to no case, but wasn't built blind to any. Growth counted, self-limited or not, at any temperature that the paper tried, unless one foreign solid stayed favoured. The figures are rev-vdW-DF2's. Its new cases are too few for a pass. Of 6 processes that grew the metal, it grew it in 3, but all of those are just old cases with one more dose. In 6 that grew an oxide or a nitride, it grew no metal, but nothing else either. For 7 precursors, its temperatures of decomposition were a mean 219 K from the published ones (42% of the absolute temperature; +162 K with its sign), or 120 K (23%; +40 K) if their carbon can become graphite, against 85 K for guessing their median. Many of the published ones are only upper bounds, and one is disputed. On the old cases, which are no test of the changes, it grew the metal in 19 of the 24 that did (RPBE in 4, and rev-vdW-DF2 in 2 if every adsorbate crowds every other), and wrongly in 3 of the 11 that didn't. It was off by 78 K (16%; +58 K) in 18 lowest reported temperatures of growth, against 47 K for guessing, and by 267 K (50%; +255 K) in 8 of decomposition, or 126 K (24%; +37 K) with graphite, against 86 K. Temperatures outside 50 to 650 °C count as those ends, and without graphite 9 of the 15 precursors didn't decompose below 650 °C. Most of the processes that grew the metal burn the ligands of Ru, Rh or Ir, and none confirms the model's growth from a chloride, or of a silicide or an aluminide.", "The model also missed our pass mark on published processes for Co, Cu, Ni, Pt, W and four nitrides, with no silicide or aluminide among them. They were listed beforehand, but the model was then changed after runs on closely related cycles, and a few weren't calculated. In rev-vdW-DF2 it grew the metal in 13 of 15 that did (7 if every adsorbate crowds every other, and 4 in RPBE), though two of those were only a Cu precursor's own decomposition. The count stayed at 13 until more of nitrogen's steps were added, which made it 14, but that came after these results had been seen, so the gain is no test. It grew the metal in just 2 of 12 more that had been set aside as poorer tests. It grew a conducting nitride in 2 of 10 that did, and only from 450 °C. Of 28 that gave an oxide, another nitride or nothing, it wrongly grew the conductor in 11 (4 with that crowding), and nothing in 14. With O₂ or O₃ as the only co-reactant, all 12 processes of Co, Cu, Ni and W really gave oxides, but it gave the metal in 7. It was off by a mean 122 K (23% of the absolute temperature; +89 K with its sign) in 11 lowest reported temperatures of growth, most of all on the nitrides, against 79 K for guessing their median. In 11 temperatures of decomposition, many only bounds and none on Cu or Ni, it was off by 264 K (51%; +264 K), or 135 K (26%; +84 K) with graphite, against 66 K. Those figures count as 650 °C the 2 that didn't grow below that, and the 7 that didn't decompose (1 with graphite).", "Against the tabulated enthalpies of 26 whole reactions of 12 precursors (halides, carbonyls and RuO₄), for each molecule of precursor, the mean absolute error was 1.57 eV (47% of the mean size) in rev-vdW-DF2, 1.59 (47%) in r²SCAN+rVV10, 1.94 (57%) in optB88-vdW and 1.76 (52%) in RPBE. Every one was too far uphill in every method, so the methods' spread doesn't show this error. VASP repeated three of them in all but RPBE, and was a further 0.05 to 0.36 eV uphill (2% to 13% of the error). In rev-vdW-DF2, 93 differences between them of over 0.3 eV (5.1 on average) were 15% off, and 95% had the right sign. So rev-vdW-DF2 missed our pass mark (0.5 eV and 15%). For 3 that burn two precursors' ligands, the mean absolute error was 5.53 eV (8.9% of the mean size) in rev-vdW-DF2, 4.46 (7.1%) in r²SCAN+rVV10, 5.67 (9.1%) in optB88-vdW and 4.88 (7.8%) in RPBE. So rev-vdW-DF2 missed our pass mark (the same).", "Against 15 barriers of small molecules on Ru, Rh, Ir and NiAl, derived from measurements (three are those of functionals that match molecular beams, one of them RPBE), the mean absolute error was 0.41 eV (46% of the mean size) in rev-vdW-DF2, 0.50 (55%) in r²SCAN+rVV10, 0.35 (39%) in optB88-vdW and 0.16 (18%) in RPBE. On average rev-vdW-DF2 put the 7 from the gas 0.56 eV (77%) too low, the 5 splittings on the surface 0.29 eV (31%) too low and the 3 recombinations 0.28 eV (22%) too high. In rev-vdW-DF2, 29 differences between them of over 0.2 eV (0.87 on average) were 58% off, and 86% had the right sign. So rev-vdW-DF2 missed our pass mark (0.2 eV and 25%, with differences under 50% off and 85% right in sign). RPBE met it. Trends between faces are barely tested. No measured case had a halogen, a precursor or a large ligand, or was on Mo or a silicide.", "Against 9 binding energies of H, O and small molecules on Ru, Rh and Ir, derived from measurements, the mean absolute error was 0.33 eV (29% of the mean size) in rev-vdW-DF2, 0.49 (43%) in r²SCAN+rVV10, 0.33 (29%) in optB88-vdW and 0.29 (25%) in RPBE. In rev-vdW-DF2, all of them were too strong. RPBE's error is mostly that of NH₃ and two alkanes, which it binds too weakly or not at all. In rev-vdW-DF2, 7 differences between them of over 0.2 eV (0.61 on average) were 25% off, and 100% had the right sign. So rev-vdW-DF2 missed our pass mark (0.2 eV and 25%, with differences under 50% off and 85% right in sign). Trends between faces are barely tested. No measured case had a halogen, a precursor or a large ligand, or was on Mo or a compound."], "this_network": {"fragments": 67, "steps": {"with a saddle": 137, "with no saddle on their lowest proposed path": 5, "with an estimated top": 10, "dropped, since a fragment of theirs falls apart by itself": 2, "left out for want of a value": 1}, "layers": 7, "left_out": ["Mo(NH)F5* + H* → Mo(NH)F4* + HF*"]}, "how_steps_are_given": "Each functional's list is the reaction energy and the barrier (electronic, in eV), and log10 of the rate constant per second at 200, 300 and 400 °C. All are for the bare face, and count from reactants that lie apart, so crowding changes them. A rate is the constant times each reactant's coverage, and a landing's is for one site at its dose's pressure. The bonds and the prefactor are rev-vdW-DF2's, and the prefactor goes with the electronic barrier at 300 °C. The lists of fastest steps rank only scissions, chosen transfers and desorption, and not additions or most other reverse steps, which may be faster.", "cycle": {"simulation": "rev-vdW-DF2's at 625 °C", "outcome": "self-limited growth, off the film's composition", "its last cycle's balance for each Mo atom, to two figures, without traces but with side reactions, which an endless supply of gas can make huge": "55 MoF6(g) + 23000 N2H4(g) → 0.056 Mo2N(s) + 0.88 MoN(s) + 54 MoF5(g) + 0.21 MoF4(g) + 1.8 NHNH(g) + 46000 H2(g) + 23000 N2(g) + 14 NH3(g) + 60 HF(g)", "doubt": "For its gases to leave at 625 °C, the model's crowding has to weaken their binding: MoF5's by at least 1.7 eV and MoF4's by at least 1.5 eV. On a real face they may stay, or react in another way.", "route": "One closed route along that cycle's net flows, for one unit of MoN. Others run beside it, so its net reaction needn't be the balance.", "net": {"reaction": "MoF6(g) + 3/2 N2H4(g) → MoN(s) + N2(g) + 6 HF(g)", "electronic energy, and free energy at 200, 300 and 400 °C with each gas at 1 bar, in eV": {"rev-vdW-DF2": [-0.02, -3.3, -3.91, -4.52], "r²SCAN+rVV10": [0.28, -3.0, -3.61, -4.22], "optB88-vdW": [0.22, -3.06, -3.66, -4.28], "RPBE": [0.09, -3.19, -3.8, -4.41]}, "agreement": "The functionals agree on the sign at 300 °C, where they differ by up to 0.30 eV, or 8% of its mean size."}, "doses": [{"dose": "MoF6", "sum": "MoF6(g) + 1/2 N* → 1/2 Mo2N(s) + 6 F*", "steps": [{"step": "MoF6(g) → MoF6*", "rev-vdW-DF2": [-3.83, 0.0, 3.7, 3.7, 3.7], "r²SCAN+rVV10": [-5.04, 0.0, 3.7, 3.7, 3.7], "optB88-vdW": [-4.06, 0.0, 3.7, 3.7, 3.7], "RPBE": [-2.58, 0.0, 3.7, 3.7, 3.7]}, {"step": "MoF6* → MoF5* + F*", "rev-vdW-DF2": [-2.26, 0.13, 10.9, 11.1, 11.3], "r²SCAN+rVV10": [-2.28, 0.36, 8.5, 9.1, 9.6], "optB88-vdW": [-2.19, 0.18, 10.3, 10.6, 10.9], "RPBE": [-2.12, 0.43, 7.7, 8.5, 9.0], "bonds_at_the_saddle": "Mo–F 2.68 Å", "log10_prefactor": 12.3}, {"step": "MoF5* → MoF4* + F*", "rev-vdW-DF2": [-0.33, 0.94, 3.6, 5.3, 6.5], "r²SCAN+rVV10": [-0.32, 1.04, 2.5, 4.4, 5.7], "optB88-vdW": [-0.36, 0.9, 4.0, 5.6, 6.8], "RPBE": [-0.28, 0.85, 4.5, 6.1, 7.2], "bonds_at_the_saddle": "Mo–F 3.03 Å", "log10_prefactor": 13.6}, {"step": "MoF4* → MoF3* + F*", "rev-vdW-DF2": [0.27, 0.81, 4.6, 6.1, 7.2], "r²SCAN+rVV10": [0.55, 1.11, 1.4, 3.4, 4.9], "optB88-vdW": [0.32, 0.85, 4.2, 5.7, 6.9], "RPBE": [0.11, 0.72, 5.5, 6.8, 7.8], "bonds_at_the_saddle": "Mo–F 3.35 Å", "log10_prefactor": 13.2}, {"step": "MoF3* → MoF2* + F*", "rev-vdW-DF2": [0.01, 0.5, 7.5, 8.4, 9.1], "r²SCAN+rVV10": [0.06, 0.56, 6.8, 7.9, 8.6], "optB88-vdW": [-0.08, 0.4, 8.6, 9.3, 9.8], "RPBE": [0.0, 0.54, 7.0, 8.0, 8.7], "bonds_at_the_saddle": "Mo–F 3.60 Å", "log10_prefactor": 12.8}, {"step": "MoF2* → MoF* + F*", "rev-vdW-DF2": [0.26, 0.69, 6.5, 7.8, 8.7], "r²SCAN+rVV10": [0.34, 0.76, 5.7, 7.1, 8.1], "optB88-vdW": [0.31, 0.74, 6.0, 7.3, 8.3], "RPBE": [0.02, 0.51, 8.4, 9.4, 10.0], "bonds_at_the_saddle": "Mo–F 2.72 Å", "log10_prefactor": 13.8}, {"step": "MoF* + N* → MoNF*", "rev-vdW-DF2": [-0.24, 0.75, 4.5, 5.9, 6.9], "r²SCAN+rVV10": [-0.4, 0.67, 5.3, 6.5, 7.4], "optB88-vdW": [-0.27, 0.68, 5.3, 6.5, 7.4], "RPBE": [-0.33, 0.54, 6.7, 7.7, 8.4], "bonds_at_the_saddle": "Mo–N 2.58 Å", "log10_prefactor": 12.5}, {"step": "MoNF* → MoN* + F*", "rev-vdW-DF2": [0.73, 1.2, 0.2, 2.5, 4.0], "r²SCAN+rVV10": [0.76, 1.29, -0.7, 1.7, 3.4], "optB88-vdW": [0.69, 1.16, 0.7, 2.8, 4.3], "RPBE": [0.84, 1.42, -2.0, 0.6, 2.4], "bonds_at_the_saddle": "Mo–F 2.85 Å", "log10_prefactor": 13.0}, {"step": "MoN* → MoN(s), as at a kink, with no saddle by assumption", "reaction_energy_eV": {"rev-vdW-DF2": -1.64, "r²SCAN+rVV10": -1.71, "optB88-vdW": -1.57, "RPBE": -1.44}}, {"step": "2 MoN(s) → Mo2N(s) + N*", "times": "1/2", "reaction_energy_eV": {"rev-vdW-DF2": -0.16, "r²SCAN+rVV10": -0.08, "optB88-vdW": -0.11, "RPBE": -0.35}}]}, {"dose": "N2H4", "sum": "1/2 Mo2N(s) + 3/2 N2H4(g) + 6 F* → MoN(s) + N2(g) + 6 HF(g) + 1/2 N*", "steps": [{"step": "N2H4(g) → N2H4*", "times": "3/2", "rev-vdW-DF2": [-1.81, 0.0, 5.2, 5.1, 5.1], "r²SCAN+rVV10": [-1.91, 0.0, 5.2, 5.1, 5.1], "optB88-vdW": [-1.79, 0.0, 5.2, 5.1, 5.1], "RPBE": [-0.84, 0.0, 5.2, 5.1, 5.1]}, {"step": "N2H4* → NH2NH* + H*", "rev-vdW-DF2": [-0.65, 0.57, 9.0, 9.7, 10.2], "r²SCAN+rVV10": [-0.67, 0.61, 8.6, 9.4, 10.0], "optB88-vdW": [-0.63, 0.61, 8.6, 9.4, 10.0], "RPBE": [-0.48, 0.67, 8.0, 8.9, 9.5], "bonds_at_the_saddle": "N–H 1.45 Å", "log10_prefactor": 14.7}, {"step": "N2H4* → 2 NH2*", "times": "1/2", "rev-vdW-DF2": [-2.21, 0.25, 11.4, 11.8, 12.1], "r²SCAN+rVV10": [-2.37, 0.31, 10.8, 11.2, 11.6], "optB88-vdW": [-2.28, 0.21, 11.9, 12.2, 12.4], "RPBE": [-2.16, 0.24, 11.6, 11.9, 12.2], "bonds_at_the_saddle": "N–N 1.76 Å", "log10_prefactor": 14.0}, {"step": "NH2NH* → NHNH* + H*", "rev-vdW-DF2": [-0.75, 0.77, 6.5, 7.7, 8.5], "r²SCAN+rVV10": [-0.69, 0.86, 5.5, 6.9, 7.8], "optB88-vdW": [-0.68, 0.8, 6.2, 7.4, 8.2], "RPBE": [-0.58, 0.88, 5.3, 6.6, 7.6], "bonds_at_the_saddle": "N–H 1.38 Å", "log10_prefactor": 14.4}, {"step": "NHNH* → NHN* + H*", "rev-vdW-DF2": [-0.09, 1.09, 3.2, 5.0, 6.3], "r²SCAN+rVV10": [-0.05, 1.14, 2.7, 4.6, 5.9], "optB88-vdW": [-0.03, 1.12, 3.0, 4.8, 6.1], "RPBE": [-0.03, 1.11, 3.0, 4.8, 6.1], "bonds_at_the_saddle": "N–H 1.53 Å", "log10_prefactor": 14.6}, {"step": "NHN* → N2* + H*", "rev-vdW-DF2": [-0.25, 0.92, 5.0, 6.5, 7.5], "r²SCAN+rVV10": [-0.23, 0.96, 4.5, 6.1, 7.2], "optB88-vdW": [-0.2, 0.93, 4.8, 6.3, 7.4], "RPBE": [-0.2, 0.94, 4.8, 6.3, 7.4], "bonds_at_the_saddle": "N–H 1.50 Å", "log10_prefactor": 14.6}, {"step": "N2* → N2(g)", "rev-vdW-DF2": [1.45, 1.45, 1.8, 4.4, 6.2], "r²SCAN+rVV10": [1.52, 1.52, 1.1, 3.8, 5.7], "optB88-vdW": [1.38, 1.38, 2.6, 5.0, 6.8], "RPBE": [0.55, 0.55, 11.4, 12.3, 12.9], "log10_prefactor": 17.1}, {"step": "NH2* → NH* + H*", "rev-vdW-DF2": [-0.28, 1.1, 2.9, 4.7, 6.0], "r²SCAN+rVV10": [-0.14, 1.23, 1.5, 3.5, 5.0], "optB88-vdW": [-0.21, 1.15, 2.4, 4.3, 5.6], "RPBE": [-0.09, 1.25, 1.4, 3.4, 4.9], "bonds_at_the_saddle": "N–H 1.34 Å", "log10_prefactor": 14.4}, {"step": "NH* → H* + N*", "rev-vdW-DF2": [-0.07, 1.09, 2.9, 4.7, 6.0], "r²SCAN+rVV10": [-0.04, 1.09, 2.9, 4.7, 5.9], "optB88-vdW": [-0.01, 1.12, 2.5, 4.4, 5.7], "RPBE": [0.01, 1.11, 2.6, 4.5, 5.8], "bonds_at_the_saddle": "N–H 1.45 Å", "log10_prefactor": 14.3}, {"step": "Mo2N(s) + N* → 2 MoN(s)", "times": "1/2", "reaction_energy_eV": {"rev-vdW-DF2": 0.16, "r²SCAN+rVV10": 0.08, "optB88-vdW": 0.11, "RPBE": 0.35}}, {"step": "F* + H* → HF*", "times": "6", "rev-vdW-DF2": [1.42, 1.48, -2.5, 0.4, 2.3], "r²SCAN+rVV10": [1.52, 1.58, -3.5, -0.4, 1.6], "optB88-vdW": [1.44, 1.52, -2.7, 0.2, 2.1], "RPBE": [1.35, 1.49, -2.3, 0.4, 2.3], "bonds_at_the_saddle": "F–H 1.16 Å", "log10_prefactor": 13.5}, {"step": "HF* → HF(g)", "times": "6", "rev-vdW-DF2": [0.49, 0.49, 9.5, 10.4, 11.0], "r²SCAN+rVV10": [0.6, 0.6, 8.4, 9.5, 10.2], "optB88-vdW": [0.5, 0.5, 9.5, 10.4, 10.9], "RPBE": [0.15, 0.15, 13.0, 13.1, 13.1], "log10_prefactor": 14.7}]}]}, "competing_reactions": {"fastest_steps_of_each_reactant_and_ligand": {"MoF6*": [{"step": "MoF6* → MoF5* + F*", "values": "as above"}, {"step": "MoF6* + H* → MoF5* + HF*", "rev-vdW-DF2": [-0.84, 1.02, -1.6, 0.5, 2.0], "r²SCAN+rVV10": [-0.76, 1.42, -5.9, -3.0, -1.0], "optB88-vdW": [-0.75, 1.04, -1.9, 0.3, 1.8], "RPBE": [-0.77, 1.28, -4.5, -1.9, 0.0], "bonds_at_the_saddle": "Mo–F 1.97 Å, F–H 1.58 Å", "log10_prefactor": 9.4}, {"step": "MoF6* → MoF6(g)", "rev-vdW-DF2": [3.83, 3.83, -23.6, -16.6, -11.8], "r²SCAN+rVV10": [5.04, 5.04, -36.4, -27.2, -20.8], "optB88-vdW": [4.06, 4.06, -26.0, -18.6, -13.4], "RPBE": [2.58, 2.58, -10.2, -5.6, -2.4], "log10_prefactor": 17.1}], "N2H4*": [{"step": "N2H4* → 2 NH2*", "values": "as above"}, {"step": "N2H4* → NH2NH* + H*", "values": "as above"}, {"step": "N2H4* + F* → NH2NH* + HF*", "rev-vdW-DF2": [0.77, 1.05, 2.5, 4.3, 5.6], "r²SCAN+rVV10": [0.85, 1.1, 1.9, 3.8, 5.2], "optB88-vdW": [0.82, 1.07, 2.2, 4.1, 5.5], "RPBE": [0.87, 1.13, 1.6, 3.6, 5.0], "bonds_at_the_saddle": "N–H 2.34 Å, H–F 0.96 Å", "log10_prefactor": 13.5}, {"step": "N2H4* → N2H4(g)", "rev-vdW-DF2": [1.81, 1.81, -1.1, 2.0, 4.3], "r²SCAN+rVV10": [1.91, 1.91, -2.2, 1.2, 3.5], "optB88-vdW": [1.79, 1.79, -0.9, 2.2, 4.4], "RPBE": [0.84, 0.84, 9.3, 10.6, 11.6], "log10_prefactor": 18.0}]}, "the_precursor_alone": {"about": "One dose and purge of the precursor on the clean face at 400 °C, in rev-vdW-DF2's simulation.", "gases_given_off_less_taken_up_per_nm2": {"MoF6(g)": -11, "MoF5(g)": 11}, "left_on_each_nm2": {"F*": 11, "N*": 5.0}, "doubt": "For its gases to leave at 400 °C, the model's crowding has to weaken their binding: MoF5's by at least 2.6 eV. On a real face they may stay, or react in another way.", "one_of_its_routes": "MoF6(g) → MoF5(g) + F*", "steps": [{"step": "MoF6(g) → MoF6*", "values": "as above"}, {"step": "MoF6* → MoF5* + F*", "values": "as above"}, {"step": "MoF5* → MoF5(g)", "rev-vdW-DF2": [5.48, 5.48, -37.7, -27.7, -20.7], "r²SCAN+rVV10": [6.39, 6.39, -47.5, -35.8, -27.6], "optB88-vdW": [5.56, 5.56, -38.6, -28.5, -21.4], "RPBE": [3.96, 3.96, -21.5, -14.4, -9.4], "log10_prefactor": 20.4}]}, "by_thermodynamics": {"about": "Each reactant's most favourable overall reaction by itself or with the film, whatever its rate, among the calculated solids and this network's gases, by rev-vdW-DF2's free energy at 300 °C.", "MoF6": "none", "N2H4": {"reaction": "2 Mo2N(s) + N2H4(g) → 4 MoN(s) + 2 H2(g)", "electronic energy, and free energy at 200, 300 and 400 °C with each gas at 1 bar, in eV": {"rev-vdW-DF2": [-2.5, -3.19, -3.23, -3.28], "r²SCAN+rVV10": [-2.53, -3.21, -3.26, -3.31], "optB88-vdW": [-2.67, -3.35, -3.4, -3.44], "RPBE": [-1.3, -1.98, -2.02, -2.07]}, "agreement": "The functionals agree on the sign at 300 °C, where they differ by up to 1.38 eV, or 46% of its mean size."}}, "decomposition_in_the_gas": {"method": "Single points in Gaussian bases in our DFT code, on PBE0-D3(BJ) structures, for the single steps that a search with the learned potential OrbMol-v2 found likeliest. Saddles have transition-state theory's rates, and bonds that break without one a ceiling, from rejoining at every collision. The rates are for 10 Pa of the vapour in 100 Pa of N2, and are forward ones alone, so less is lost where the products rejoin. Surfaces, chains and routes of several steps aren't counted, and can be far faster. Against 5 measured rates of silanes' and aluminium alkyls' eliminations at high pressure, the rates were off by a mean factor of 18.1 in ωB97M-V, 19.8 in PBE0-D3(BJ) and 86.0 in r²SCAN-D4. As free-energy barriers, in ωB97M-V, 8 differences between them of over 0.2 eV (0.68 on average) were 29% off, and 100% had the right sign. So ωB97M-V missed our pass mark (tenfold, with differences under 50% off and 85% right in sign). No transition metal's rate was checked, nor the slowing at low pressure. These rates aren't in the simulation.", "MoF6": {"fastest_at_400_°C": "MoF6 → MoF5 + F", "log10 of a ceiling on the calculated channels' forward rate per second at 200, 300 and 400 °C": {"ωB97M-V": [-19.4, -12.8, -8.2], "PBE0-D3(BJ)": [-20.0, -13.2, -8.6], "r²SCAN-D4": [-26.0, -18.2, -12.8], "ωB97M(2)": [-21.4, -14.5, -9.6], "CCSD(T)": [-19.9, -13.2, -8.6]}}, "N2H4": {"fastest_at_400_°C": "N2H4 → 2 NH2", "doubts": ["The total lacks N2H4 → NHNH + H2, which has no rate but may be faster."], "log10 of a ceiling on the calculated channels' forward rate per second at 200, 300 and 400 °C": {"ωB97M-V": [-16.7, -11.6, -8.0], "PBE0-D3(BJ)": [-16.1, -11.1, -7.6], "r²SCAN-D4": [-13.5, -9.0, -5.9], "ωB97M(2)": [-16.8, -11.7, -8.1], "CCSD(T)": [-15.6, -10.7, -7.3]}}}}, "simulated_growth": {"about": "Simulated every 25 °C. Growth is the metal's atoms a nm² in the last cycle, and counts from 0.15. It's unlimited, as in chemical vapour deposition, if it's over 30 or if a dose of the precursor by itself still deposits over a quarter as much after 200 to 1,900 s of it, on the shared steps, which lack any traps or routes that this cycle's add. That deposit may then still be changing, by tenfold or more. What one reactant deposits otherwise is named at about that share, and etching is a net loss of the metal. Such rates assume an endless supply of gas. Self-limited growth needn't be saturated, since the cycle may clear the residues that stop a reactant by itself. A window is where growth is self-limited, the metal's share of the deposit is within 9 at.% of the film's, the precursor doesn't go on depositing with its residues, and no foreign solid is named. One is named only if it's favoured at the end of every dose (in unlimited growth, of the precursor's), among the elements and the incomplete set of compounds, nearly all binary, that were calculated. The face also has to hold over one atom a nm² of each of its foreign elements, even if only in whole ligands, so a solid may be favoured within a window too. Of several, the one that gains most for each of its atoms is named, though another may be more stable. Where the cycles swing, and no solid passes that test in all of them, one that passes it in over half of them is named. All four functionals put every checked deposition from a halide, a carbonyl or RuO4 too far uphill, by about half of its enthalpy's mean size, so a lack of growth, or etching, may be false even where they agree.", "doubt": "On a nitride the model has only some of the states through which a real cycle may run, and the metal has to lose its halogens and organic ligands before it joins the film. That can decide the outcome, so a lack of growth may be false. In rev-vdW-DF2 a deposit of another composition grows at 625 to 650 °C, which doesn't count as the film. At 625 °C the solids gain 0.94 N for each Mo. Near or below the simulated amounts of N*, DFT's layers rebuild the face or react, so their saturation is unsure, and a real face may go on reacting.", "rev-vdW-DF2": {"outcomes": {"50 to 600 °C": "no growth of Mo2N", "625 to 650 °C": "self-limited growth, off the film's composition"}, "°C": [100, 150, 200, 250, 300, 350, 400], "Mo in a cycle": [0, 0, 0, 0, 0, 0, 0], "N in a cycle": [0, 0, 0, 0, 0, 0, 0], "Mo from the precursor alone": [0, 0, 0, 0, 0, 0, 0], "at_400_°C_where_the_cycles_give_no_growth": {"left_on_each_nm2": {"N*": 11, "F*": 5.4}, "most_limiting_step": "None was confirmed. Making NH* + N* → NHN* ten times faster both ways raises the growth a few cycles later from 1.3e-08 to 3.9e-08, the most of 28 tried that pile up no residue, but that gain fades. Over the last 20 of 200 more cycles the mean growth is 6.2e-09 with that haste, and 1.1e-08 without. No other step was followed so long."}}, "r²SCAN+rVV10": {"outcomes": {"50 to 125 °C": "no growth of Mo2N", "150 to 225 °C": "no growth of Mo2N, with solid MoF3 favoured", "250 to 650 °C": "no growth of Mo2N"}, "°C": [100, 150, 200, 250, 300, 350, 400], "Mo in a cycle": [0, 0, 0, 0, 0, 0, 0], "N in a cycle": [0, 0, 0, 0, 0, 0, 0], "Mo from the precursor alone": [0, 0, 0, 0, 0, 0, 0], "at_400_°C_where_the_cycles_give_no_growth": {"left_on_each_nm2": {"N*": 11, "F*": 5.6}}}, "optB88-vdW": {"outcomes": {"50 to 150 °C": "no growth of Mo2N", "175 °C": "no growth of Mo2N, with solid MoF3 favoured", "200 to 575 °C": "no growth of Mo2N", "600 to 650 °C": "self-limited growth, off the film's composition"}, "°C": [100, 150, 200, 250, 300, 350, 400], "Mo in a cycle": [0, 0, 0, 0, 0, 0, 0], "N in a cycle": [0, 0, 0, 0, 0, 0, 0], "Mo from the precursor alone": [0, 0, 0, 0, 0, 0, 0], "at_400_°C_where_the_cycles_give_no_growth": {"left_on_each_nm2": {"N*": 11, "F*": 7.7}}}, "RPBE": {"outcomes": {"50 to 225 °C": "no growth of Mo2N, with solid MoF3 favoured", "250 to 525 °C": "no growth of Mo2N", "550 °C": "etching; a dose converts or removes nearly all of the main solid within reach, so the amounts may depend on that assumed depth", "575 °C": "no growth of Mo2N; a dose converts or removes nearly all of the main solid within reach, so the amounts may depend on that assumed depth", "600 °C": "self-limited growth, off the film's composition", "625 to 650 °C": "self-limited growth, off the film's composition; a dose converts or removes nearly all of the main solid within reach, so the amounts may depend on that assumed depth"}, "°C": [100, 150, 200, 250, 300, 350, 400], "Mo in a cycle": [0, 0, 0, 0, 0, 0, 0], "N in a cycle": [0, 0, 0, 0, 0, 0, 0], "Mo from the precursor alone": [0, 0, 0, 0, 0, 0, 0], "at_400_°C_where_the_cycles_give_no_growth": {"left_on_each_nm2": {"N*": 11, "F*": 9.8}}}, "rev-vdW-DF2, if every adsorbate crowds every other": {"50 to 150 °C": "no growth of Mo2N, with solid MoF3 favoured", "175 to 250 °C": "no growth of Mo2N", "275 to 400 °C": "no growth of Mo2N, with solid MoF3 favoured", "425 to 650 °C": "no growth of Mo2N"}, "rev-vdW-DF2, if a metal atom can join or leave the film with one halogen, as at a kink": {"50 to 200 °C": "no growth of Mo2N", "225 to 350 °C": "etching", "375 to 600 °C": "no growth of Mo2N", "625 to 650 °C": "etching"}}, "one_simulated_cycle": {"about": "Cycle 14 of rev-vdW-DF2's simulation at 625 °C, on each nm². Only the largest amounts are given.", "doses": [{"dose": "MoF6", "gases_given_off_less_taken_up": {"MoF6(g)": -11, "MoF5(g)": 11, "N2(g)": 0.28, "MoF4(g)": 0.041}, "left_after_its_purge": {"F*": 12, "N*": 5.6}, "change_in_solids": {"MoN(s)": -1.3, "Mo2N(s)": 0.74}}, {"dose": "N2H4", "gases_given_off_less_taken_up": {"H2(g)": 9000, "N2H4(g)": -4500, "N2(g)": 4500, "HF(g)": 12, "NH3(g)": 2.8, "NHNH(g)": 0.35}, "left_after_its_purge": {"N*": 5.7}, "change_in_solids": {"MoN(s)": 1.5, "Mo2N(s)": -0.73}}]}, "simulated_window_up_to_400_°C": {"rev-vdW-DF2": "none", "r²SCAN+rVV10": "none", "optB88-vdW": "none", "RPBE": "none", "agreement": "No functional has one.", "rev-vdW-DF2, if every adsorbate crowds every other": "none", "rev-vdW-DF2, if the steps whose tops weren't found have no barrier": "none", "rev-vdW-DF2, if a metal atom can join or leave the film with one halogen, as at a kink": "none"}}